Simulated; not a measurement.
{"series": "Wet etching by HF, with 2 further water molecules: MH–H with two M′H₃ groups", "what_changes": "the elements M and M′", "about": "These values are gathered from the members' own records, and the series may have further members that aren't given here. A pair of members is compared in the methods that have both. The methods disagree on it if two put it in opposite orders, each by more than any stated margin, and it's otherwise too close to tell if one is within that margin. Signs are counted likewise. A percentage is null where the mean size is within the margin. Agreement between methods doesn't show that they're right.", "quantities": [{"quantity": "the free-energy barrier at 25 °C, in kJ/mol, as the largest rise from the separate reactants, their complex or an intermediate", "methods_and_checks": ["Each cluster is a free molecule, whose name gives the bond that breaks after a dash, or as atoms 1 and 2 of its SMILES, and one step's rate isn't a film's etch rate. The functionals' values are def2-TZVPD single points by PySCF 2.15.1, in SMD water unless another continuum is named, on B3LYP-D4's structures, which a learned potential proposed, and with B3LYP-D4's vibrations. Any CCSD(T) is Psi4 1.11's DLPNO, with MP2's correction to the basis limit and ωB97M-V's solvation. The separate reactants are the cluster alone, and the etchant with its waters, each at 1 mol/L but for water, which is pure. Every method's barrier is along the path whose top is the lowest found by ωB97M-V, though it may start from a minimum beside that path, and every method's highest free energy is on that same path, which needn't be the lowest by the other methods. These calculations missed their check against measurements. ωB97M-V's barriers are 13 kJ/mol (17%) off on average for molecules in water, and order 49 of 53 clearly different pairs rightly, but its differences are about as far off as the measured ones are large. Against films' etch rates it's 27 kJ/mol (30%) off for Si, Ge and their compounds, and 44 (54%) too low for metals' oxides. It orders only 24 of 35 clear pairs of films rightly, and wrongly makes nitride faster than silica in dilute HF, and Ge slower than Si in H₂O₂."], "members": [{"member": "SiH(SiH₃)₂–H", "note": "Associative.", "ωB97M-V": 114.8, "PBE0-D3(BJ)": 115.5, "r²SCAN-D4": 110.8, "LC-ωPBE-D3(BJ)": 123.2, "CCSD(T)": 134.4, "ωB97M-V in C-PCM": 139.7}, {"member": "GeH(GeH₃)₂–H", "note": "Direct.", "ωB97M-V": 153.7, "PBE0-D3(BJ)": 147.2, "r²SCAN-D4": 136.1, "LC-ωPBE-D3(BJ)": 156.5, "ωB97M-V in C-PCM": 174.6}], "agreement": {"margin": 4.0, "all methods": {"on_each_member's_sign": {"agree": 2, "disagree": 0}, "on_each_pair's_order": {"agree": 1, "disagree": 0}}, "PBE0-D3(BJ) against ωB97M-V": {"on_each_member's_sign": {"agree": 2, "disagree": 0}, "on_each_pair's_order": {"agree": 1, "disagree": 0}, "mean_difference": -2.9, "mean_absolute_difference_as_percent_of_the_mean_size": 2.7, "mean_absolute_difference_in_changes_between_members_as_percent_of_their_mean_size": 18.5}, "r²SCAN-D4 against ωB97M-V": {"on_each_member's_sign": {"agree": 2, "disagree": 0}, "on_each_pair's_order": {"agree": 1, "disagree": 0}, "mean_difference": -10.8, "mean_absolute_difference_as_percent_of_the_mean_size": 8.0, "mean_absolute_difference_in_changes_between_members_as_percent_of_their_mean_size": 35.0}, "LC-ωPBE-D3(BJ) against ωB97M-V": {"on_each_member's_sign": {"agree": 2, "disagree": 0}, "on_each_pair's_order": {"agree": 1, "disagree": 0}, "mean_difference": 5.6, "mean_absolute_difference_as_percent_of_the_mean_size": 4.2, "mean_absolute_difference_in_changes_between_members_as_percent_of_their_mean_size": 14.4}, "ωB97M-V in C-PCM against ωB97M-V": {"on_each_member's_sign": {"agree": 2, "disagree": 0}, "on_each_pair's_order": {"agree": 1, "disagree": 0}, "mean_difference": 22.9, "mean_absolute_difference_as_percent_of_the_mean_size": 17.1, "mean_absolute_difference_in_changes_between_members_as_percent_of_their_mean_size": 10.3}}}, {"quantity": "the path's highest free energy above the separate reactants at 25 °C, in kJ/mol", "methods_and_checks": ["Each cluster is a free molecule, whose name gives the bond that breaks after a dash, or as atoms 1 and 2 of its SMILES, and one step's rate isn't a film's etch rate. The functionals' values are def2-TZVPD single points by PySCF 2.15.1, in SMD water unless another continuum is named, on B3LYP-D4's structures, which a learned potential proposed, and with B3LYP-D4's vibrations. Any CCSD(T) is Psi4 1.11's DLPNO, with MP2's correction to the basis limit and ωB97M-V's solvation. The separate reactants are the cluster alone, and the etchant with its waters, each at 1 mol/L but for water, which is pure. Every method's barrier is along the path whose top is the lowest found by ωB97M-V, though it may start from a minimum beside that path, and every method's highest free energy is on that same path, which needn't be the lowest by the other methods. These calculations missed their check against measurements. ωB97M-V's barriers are 13 kJ/mol (17%) off on average for molecules in water, and order 49 of 53 clearly different pairs rightly, but its differences are about as far off as the measured ones are large. Against films' etch rates it's 27 kJ/mol (30%) off for Si, Ge and their compounds, and 44 (54%) too low for metals' oxides. It orders only 24 of 35 clear pairs of films rightly, and wrongly makes nitride faster than silica in dilute HF, and Ge slower than Si in H₂O₂."], "members": [{"member": "SiH(SiH₃)₂–H", "ωB97M-V": 114.8, "PBE0-D3(BJ)": 115.5, "r²SCAN-D4": 110.8, "LC-ωPBE-D3(BJ)": 123.2, "CCSD(T)": 134.4, "ωB97M-V in C-PCM": 139.7}, {"member": "GeH(GeH₃)₂–H", "ωB97M-V": 153.7, "PBE0-D3(BJ)": 147.2, "r²SCAN-D4": 136.1, "LC-ωPBE-D3(BJ)": 156.5, "ωB97M-V in C-PCM": 174.6}], "agreement": {"margin": 4.0, "all methods": {"on_each_member's_sign": {"agree": 2, "disagree": 0}, "on_each_pair's_order": {"agree": 1, "disagree": 0}}, "PBE0-D3(BJ) against ωB97M-V": {"on_each_member's_sign": {"agree": 2, "disagree": 0}, "on_each_pair's_order": {"agree": 1, "disagree": 0}, "mean_difference": -2.9, "mean_absolute_difference_as_percent_of_the_mean_size": 2.7, "mean_absolute_difference_in_changes_between_members_as_percent_of_their_mean_size": 18.5}, "r²SCAN-D4 against ωB97M-V": {"on_each_member's_sign": {"agree": 2, "disagree": 0}, "on_each_pair's_order": {"agree": 1, "disagree": 0}, "mean_difference": -10.8, "mean_absolute_difference_as_percent_of_the_mean_size": 8.0, "mean_absolute_difference_in_changes_between_members_as_percent_of_their_mean_size": 35.0}, "LC-ωPBE-D3(BJ) against ωB97M-V": {"on_each_member's_sign": {"agree": 2, "disagree": 0}, "on_each_pair's_order": {"agree": 1, "disagree": 0}, "mean_difference": 5.6, "mean_absolute_difference_as_percent_of_the_mean_size": 4.2, "mean_absolute_difference_in_changes_between_members_as_percent_of_their_mean_size": 14.4}, "ωB97M-V in C-PCM against ωB97M-V": {"on_each_member's_sign": {"agree": 2, "disagree": 0}, "on_each_pair's_order": {"agree": 1, "disagree": 0}, "mean_difference": 22.9, "mean_absolute_difference_as_percent_of_the_mean_size": 17.1, "mean_absolute_difference_in_changes_between_members_as_percent_of_their_mean_size": 10.3}}}, {"quantity": "the free energy of the whole reaction with the neutral reagent, between separate molecules with no explicit water at 25 °C, in kJ/mol", "methods_and_checks": ["Each cluster is a free molecule, whose name gives the bond that breaks after a dash, or as atoms 1 and 2 of its SMILES, and one step's rate isn't a film's etch rate. The functionals' values are def2-TZVPD single points by PySCF 2.15.1, in SMD water unless another continuum is named, on B3LYP-D4's structures, which a learned potential proposed, and with B3LYP-D4's vibrations. Any CCSD(T) is Psi4 1.11's DLPNO, with MP2's correction to the basis limit and ωB97M-V's solvation. The separate reactants are the cluster alone, and the etchant with its waters, each at 1 mol/L but for water, which is pure.", "Against eight measured equilibria, ωB97M-V's net reactions are 28 kJ/mol (109%) too favourable for the four in which HF replaces a borate's OH, and 6 (47%) off on average for the rest.", "Against the NBS tables (Wagman et al., J. Phys. Chem. Ref. Data 11, Suppl. 2, 1982), ωB97M-V in SMD hydrates a lone HF 14 kJ/mol (43%) too weakly, and a water 4 kJ/mol (16%) too strongly, which by itself makes the side with HF too high."], "members": [{"member": "SiH(SiH₃)₂–H", "ωB97M-V": -73.3, "PBE0-D3(BJ)": -63.7, "r²SCAN-D4": -78.0, "LC-ωPBE-D3(BJ)": -67.9, "CCSD(T)": -70.8, "ωB97M-V in C-PCM": -77.9}, {"member": "GeH(GeH₃)₂–H", "ωB97M-V": -27.2, "PBE0-D3(BJ)": -18.7, "r²SCAN-D4": -31.8, "LC-ωPBE-D3(BJ)": -21.8, "CCSD(T)": -19.0, "ωB97M-V in C-PCM": -24.4}], "agreement": {"margin": 4.0, "all methods": {"on_each_member's_sign": {"agree": 2, "disagree": 0}, "on_each_pair's_order": {"agree": 1, "disagree": 0}}, "PBE0-D3(BJ) against ωB97M-V": {"on_each_member's_sign": {"agree": 2, "disagree": 0}, "on_each_pair's_order": {"agree": 1, "disagree": 0}, "mean_difference": 9.05, "mean_absolute_difference_as_percent_of_the_mean_size": 18.0, "mean_absolute_difference_in_changes_between_members_as_percent_of_their_mean_size": 2.4}, "r²SCAN-D4 against ωB97M-V": {"on_each_member's_sign": {"agree": 2, "disagree": 0}, "on_each_pair's_order": {"agree": 1, "disagree": 0}, "mean_difference": -4.65, "mean_absolute_difference_as_percent_of_the_mean_size": 9.3, "mean_absolute_difference_in_changes_between_members_as_percent_of_their_mean_size": 0.2}, "LC-ωPBE-D3(BJ) against ωB97M-V": {"on_each_member's_sign": {"agree": 2, "disagree": 0}, "on_each_pair's_order": {"agree": 1, "disagree": 0}, "mean_difference": 5.4, "mean_absolute_difference_as_percent_of_the_mean_size": 10.7, "mean_absolute_difference_in_changes_between_members_as_percent_of_their_mean_size": 0.0}, "CCSD(T) against ωB97M-V": {"on_each_member's_sign": {"agree": 2, "disagree": 0}, "on_each_pair's_order": {"agree": 1, "disagree": 0}, "mean_difference": 5.35, "mean_absolute_difference_as_percent_of_the_mean_size": 10.6, "mean_absolute_difference_in_changes_between_members_as_percent_of_their_mean_size": 12.4}, "ωB97M-V in C-PCM against ωB97M-V": {"on_each_member's_sign": {"agree": 2, "disagree": 0}, "on_each_pair's_order": {"agree": 1, "disagree": 0}, "mean_difference": -0.9, "mean_absolute_difference_as_percent_of_the_mean_size": 7.4, "mean_absolute_difference_in_changes_between_members_as_percent_of_their_mean_size": 16.1}}}]}